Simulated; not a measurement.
{"formula": "YSc2Ni9", "space_group": "R-3m", "property": "magnetic ground state among collinear orders", "method": {"name": "r²SCAN", "program": "dft", "known_error": "On metals of V to Ni other than oxides and halides in our tests, it told rightly whether a magnet has a net moment or is an antiferromagnet in 82 of 96, made strong magnets' net moments 14% too large on average, and gave moments to 13 of 22 that have no magnetic order. Its competing phases and elements may have used any of our builds. Put on one zero, their energies agreed within 0.13 meV per atom in nine of ten, but about one magnetic run in fifty ended in another state."}, "notes": ["The moments are spins alone, and a site's is that within a sphere whose radius is about 0.4 of its atom's shortest bond.", "A label such as Ni1 counts that element's sites, in the structure's order.", "Moments that are too large can reverse the polarisation's sign, as they do in iron.", "In our tests r²SCAN made most magnetic metals' net moments too large, a few by over half. A weak moment can be several times too large, and even a large one may not be real."], "caution": "Some of these results are doubtful; see the notes after them.", "values": {"magnetic_order": "ferromagnetic", "kind_of_order_is_decided_in_this_method": true, "net_moment_μB_per_formula_unit": 1.85, "magnetisation_T": 0.14, "site_moments_μB": {"Y": -0.05, "Sc": -0.08, "Ni1": 0.22, "Ni2": 0.3, "Ni3": 0.29}, "spin_polarisation_at_fermi_level_percent": -44, "list_of_orders": [{"order": "parallel spins", "energy_meV_per_magnetic_atom": 0}, {"order": "no moments", "energy_meV_per_magnetic_atom": 8.9}]}, "structure": {"cell": {"a": 4.837, "c": 23.559}, "sites": [["Y", "3a", 0, 0, 0], ["Sc", "6c", 0, 0, 0.141], ["Ni", "3b", 0, 0, 0.5], ["Ni", "6c", 0, 0, 0.3336], ["Ni", "18h", 0.165, 0.835, 0.249]], "relaxed_in": "r²SCAN", "starting_structure": "a calculated one from the Alexandria database"}, "ground_state": {"method": "r²SCAN", "program": "dft", "energy_above_hull_meV_per_atom": 0}, "notes_on_the_results": {"notes": ["By their coarse meshes of k-points, the list's energies can be several meV off.", "The polarisation is averaged over about 0.1 eV, and is negative since it favours the minority spin.", "DFT often gives a metal weak moments that the real one lacks, so this one's may not be real.", "This is the lowest state found from seven collinear starts. The list's distances and energies, per Ni, are from rougher runs with fewer k-points, on the structure relaxed from parallel spins. With the two compared states relaxed and with the full k-points, the best other state lies 8.2 meV per Ni higher."]}}